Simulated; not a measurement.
{"formula": "Sr2TbInS5", "space_group": "Cmc2_1", "property": "relaxed structure and formation energy", "method": {"name": "r²SCAN", "program": "our DFT code", "known_error": "On compounds of trivalent lanthanides with 4f in the core in our tests, it missed measured volumes by 1.5% and five formation enthalpies by 0.1 eV per atom on average. Its competing phases and elements may have used any of our builds. Put on one zero, their energies agreed within 0.13 meV per atom in nine of ten, but about one magnetic run in fifty ended in another state."}, "notes": ["A learned potential took the relaxation's first steps, and DFT finished it. No distortion of lower symmetry was looked for, except any that an order of spins or orbitals brings, so the crystal may be unstable against one.", "The hull is built from a list of measured and predicted phases of these elements, in the same method. Most of those were relaxed by a learned potential and then loosely by DFT, which in a few left the potential's cell as it was.", "A label such as Sr1 counts that element's sites, in the structure's order.", "Our list of phases has no other structure of this formula, so none was compared.", "Tb is calculated as trivalent, with its 4f electrons held in the core, so their moment and levels are left out. Its PAW file is pslibrary's, regenerated with an added f projector that was set by agreement with VASP.", "Holding 4f in the core leaves false steps in formation energy from one lanthanide to the next. The energy above the hull mostly cancels these steps. A frozen 4f shell overstates the lanthanides' contraction. In our r²SCAN tests against measured cells, insulators' volumes were typically 2% too large with Pr or Nd and 1 to 2% too small with Dy to Tm, against 0.5% too large with Y, La or Lu.", "The gap in r²SCAN is usually too narrow, but the 4f levels that are left out, above all Pr's and Tb's, can really lie inside a wide gap, and make the real one narrower still."], "structure": {"cell": {"a": 4.045, "b": 17.202, "c": 12.694}, "sites": [["Sr", "4a", 0, 0.1123, 0], ["Sr", "4a", 0, 0.1384, 0.3836], ["Tb", "4a", 0, 0.2135, 0.6747], ["In", "4a", 0, 0.473, 0.2364], ["S", "4a", 0, 0.0519, 0.6294], ["S", "4a", 0, 0.2847, 0.0289], ["S", "4a", 0, 0.3163, 0.3178], ["S", "4a", 0, 0.3695, 0.6885], ["S", "4a", 0, 0.492, 0.9195]], "relaxed_in": "r²SCAN", "before_relaxation": {"source": "a calculated one from the Alexandria database", "space_group": "Cmc2_1", "cell": {"a": 4.062, "b": 17.409, "c": 12.688}, "sites": [["Sr", "4a", 0, 0.1121, 0], ["Sr", "4a", 0, 0.1359, 0.3732], ["Tb", "4a", 0, 0.2145, 0.665], ["In", "4a", 0, 0.4615, 0.2347], ["S", "4a", 0, 0.0516, 0.6223], ["S", "4a", 0, 0.2852, 0.0195], ["S", "4a", 0, 0.3156, 0.3106], ["S", "4a", 0, 0.3674, 0.6827], ["S", "4a", 0, 0.4928, 0.9145]]}}, "values": {"formation_energy_eV_per_atom": -1.993, "energy_above_hull_meV_per_atom": 13, "band_gap_eV": 2.27, "gap_is_direct": true, "least_direct_gap_eV": 2.27, "density_g_per_cm3": 4.58, "volume_Å3_per_atom": 24.54, "magnetic_order_without_4f_moments": "none", "dimensions_of_bonding": 3, "is_polar": true, "nearest_neighbours_Å": {"In–S": 2.4, "Tb–S": 2.69, "Sr–S": 2.99}, "neighbours": {"Sr1 and Sr2": "8 S at 2.99 to 3.46 Å", "Tb": "6 S at 2.69 to 2.84 Å [TbS₆ octahedron, angles 83 to 98°]", "In": "5 S (3 at 2.40 to 2.47 and 2 at 2.78 to 2.89 Å)", "S1": "2 In at 2.47 Å (110° apart), 1 Tb at 2.84 Å and 2 Sr at 3.27 and 3.46 Å", "S2": "2 Tb at 2.74 Å and 3 Sr (1 at 2.99 and 2 at 3.04 Å)", "S3": "2 Tb at 2.77 Å, 1 In at 2.89 Å and 3 Sr (1 at 3.17 and 2 at 3.31 Å)", "S4": "1 Tb at 2.69 Å, 1 In at 2.78 Å and 4 Sr (2 at 3.15 and 2 at 3.20 Å)", "S5": "1 In at 2.40 Å and 4 Sr (2 at 3.05 and 2 at 3.07 Å)"}, "shortest_distances_of_other_pairs_Å": {"Tb–In": 3.87, "Sr–Tb": 3.91, "Sr–In": 3.96}, "lowest_mixture_of_other_formulas": [{"formula": "SrIn2S4", "space_group": "Fddd", "share_of_atoms": 0.389, "formation_energy_eV_per_atom": -1.293, "structure_is_from": "the Materials Project"}, {"formula": "SrTb2S4", "space_group": "Pnma", "share_of_atoms": 0.389, "formation_energy_eV_per_atom": -2.458, "structure_is_from": "the Materials Project"}, {"formula": "SrS", "space_group": "Fm-3m", "share_of_atoms": 0.222, "formation_energy_eV_per_atom": -2.464, "structure_is_from": "the Materials Project"}], "energy_above_that_mixture_meV_per_atom": 13}, "notes_on_the_results": {"notes": ["Through its 8 S, Sr1 shares faces with 3 Sr, edges with 3 Sr, 3 Tb and 4 In, and corners with 4 Sr and 3 Tb. Through its 8 S, Sr2 shares faces with 3 Sr and 1 Tb, edges with 3 Sr, 2 Tb and 2 In, and corners with 4 Sr, 2 Tb and 3 In. Through its 6 S, Tb shares a face with 1 Sr, edges with 5 Sr, 2 Tb and 2 In, and corners with 5 Sr and 1 In. Through its 5 S, In shares edges with 6 Sr and 2 Tb, and corners with 3 Sr, 1 Tb and 2 In (In–S–In 110°).", "The formation energy is relative to fcc Sr (ferromagnetic in r²SCAN, unlike the real metal; the moments lower that metal by about 8 meV per Sr atom), hcp Tb (taken without spin, though weak 5d moments would lower that metal by about 20 meV per atom in r²SCAN with 4f frozen), tetragonal In and orthorhombic S₈.", "No moments survive from a start with parallel spins.", "The band gap is direct, at Γ."]}, "run_times": {"relaxation_and_ground_state": ["The learned potential PET-OMat, first guess at the structure, which DFT may not use (18 atoms): 10 s on 4 vCPUs (Intel Xeon).", "Our DFT code, r²SCAN single point (18 atoms, 24 k-points, spin-polarised): 21 s on 4 vCPUs (AMD EPYC).", "Our DFT code, r²SCAN single point (18 atoms, 120 k-points): 11 s on 16 vCPUs (AMD EPYC).", "Our DFT code, r²SCAN relaxation (18 atoms, 24 k-points, 10 steps): 30 s on 4 vCPUs (AMD EPYC).", "Our DFT code, r²SCAN single point with band energies (18 atoms, 24 k-points, bands at 48 k-points): 11 s on 16 vCPUs (AMD EPYC).", "Our DFT code, r²SCAN single point with band energies (18 atoms, 24 k-points, bands at 4 k-points): 20 s on 4 vCPUs (AMD EPYC).", "Together these used 11 vCPU-minutes."]}}